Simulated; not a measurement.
{"formula": "RbCu4Se3", "space_group": "P4/mmm", "property": "vacancy", "of": {"defect": "Rb vacancy", "charge": 0}, "method": {"name": "r²SCAN supercell, relaxed in a fixed cell", "program": "dft", "known_error": "In 25 pure metals the vacancy's energy was 0.3 eV from the measured one on average and up to 1.1 eV off; no alloy or metallic compound was checked, and of magnetic compounds only two oxides, whose O vacancies were 0.3 and 0.9 eV too high."}, "notes": ["It is in a supercell of 64 atoms that repeats every 11.4 Å.", "In the compound the chemical potential of Rb is at most its element's, and wherever it is lower, the vacancy costs less by as much."], "values": {"formation_energy_with_its_atom_put_in_its_element_eV": 2.42, "the_same_with_no_atom_moved_eV": 2.5, "element_as": "bcc Rb (space group Im-3m)", "change_of_net_moment_muB": 0.0}, "structure": {"cell": {"a": 4.014, "c": 10.001}, "sites": [["Rb", "1a", 0, 0, 0], ["Cu", "4i", 0, 0.5, 0.3439], ["Se", "1b", 0, 0, 0.5], ["Se", "2h", 0.5, 0.5, 0.2097]], "relaxed_in": "r²SCAN", "starting_structure": "a calculated one from the Materials Project"}, "ground_state": {"method": "r²SCAN", "program": "dft", "energy_above_hull_meV_per_atom": 12, "magnetic_order": "none"}, "notes_on_the_results": {"notes": ["Relaxing moves the nearest atoms: 8 Se by 0.01 Å outwards on average; 8 Cu by under 0.01 Å on average; 4 Rb by 0.16 Å inwards on average.", "A learned potential (PET-OMat) gave DFT its first guess, and found no other low minimum by pushing the atoms around this vacancy."]}, "run_times": {"this_property": ["The learned potential PET-OMat, relaxations of a supercell with a vacancy (63 atoms, 1 defect position): 46 s on 16 vCPUs (Intel Xeon).", "r²SCAN relaxation in a fixed cell, 2 runs (16 k-points): 2.3 min (63 atoms, 3 steps) and 7.0 min (64 atoms, 4 steps) on 16 vCPUs (AMD EPYC).", "r²SCAN single point, 4 runs (63 atoms): from 60 s (16 k-points) to 5.6 min (16 k-points, spin-polarised) on 16 vCPUs, summing to 14 min.", "r²SCAN single point, 2 runs (8 atoms): 6 s (128 k-points) and 19 s (1,000 k-points) on 4 vCPUs (AMD EPYC).", "Together these used 6.4 vCPU-hours.", "Its runs, timed or not, include those on the perfect crystal, but not any shared ones behind its element's energy."]}}